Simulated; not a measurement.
{"formula": "Ca3YTe4", "space_group": "Cmmm", "property": "relaxed structure and formation energy", "method": {"name": "r²SCAN+rVV10", "program": "dft"}, "notes": ["A learned potential took the relaxation's first steps, and DFT finished it. No distortion of lower symmetry was looked for, except any that an order of spins or orbitals brings, so the crystal may be unstable against one.", "The values with spin–orbit coupling rest on a further run, with no atom moved. All the others leave it out.", "The hull is built from a list of measured and predicted phases of these elements, in the same method. Most of those were relaxed by a learned potential and then loosely by DFT, which in a few left the potential's cell as it was.", "In our tests the cohesive energies of 22 transition metals missed by 0.4 eV per atom on average, and a compound carries its elements' errors in proportion.", "The states at the Fermi level are averaged over about 0.1 eV.", "A label such as Ca1 counts that element's sites, in the structure's order.", "The formation energy is relative to fcc Ca, hcp Y (ferromagnetic in r²SCAN+rVV10, unlike the real metal; the moments lower that metal by about 40 meV per Y atom) and trigonal Te.", "Our list of phases has no other structure of this formula, so none was compared."], "structure": {"cell": {"a": 8.902, "b": 12.548, "c": 4.42}, "sites": [["Ca", "2a", 0, 0, 0], ["Ca", "4f", 0.25, 0.25, 0.5], ["Y", "2b", 0.5, 0, 0], ["Te", "4h", 0.2536, 0, 0.5], ["Te", "4i", 0, 0.2524, 0]], "relaxed_in": "r²SCAN+rVV10", "before_relaxation": {"source": "a calculated one from the Alexandria database", "space_group": "Cmmm", "cell": {"a": 8.967, "b": 12.639, "c": 4.451}, "sites": [["Ca", "2a", 0, 0, 0], ["Ca", "4f", 0.25, 0.25, 0.5], ["Y", "2b", 0.5, 0, 0], ["Te", "4h", 0.2544, 0, 0.5], ["Te", "4i", 0, 0.2526, 0]]}}, "values": {"formation_energy_eV_per_atom": -1.818, "energy_above_hull_meV_per_atom": 21, "cohesive_energy_eV_per_atom": 4.44, "band_gap_eV": 0.0, "states_at_fermi_level_per_eV_per_atom": 0.28, "unenhanced_sommerfeld_coefficient_mJ_per_K2_per_mol_of_atoms": 0.66, "density_g_per_cm3": 4.84, "volume_Å3_per_atom": 30.85, "magnetic_order": "none", "formation_energy_with_spin_orbit_eV_per_atom": -1.809, "band_gap_with_spin_orbit_eV": 0.0, "states_at_fermi_level_with_spin_orbit_per_eV_per_atom": 0.28, "dimensions_of_bonding": 3, "is_polar": false, "nearest_neighbours_Å": {"Y–Te": 3.11, "Ca–Te": 3.14}, "neighbours": {"Ca1": "6 Te (4 at 3.16 and 2 at 3.17 Å) [CaTe₆ octahedron]", "Ca2": "6 Te at 3.14 Å [CaTe₆ octahedron]", "Y": "6 Te at 3.11 Å [YTe₆ octahedron]", "Te1": "2 Y at 3.11 Å and 4 Ca (2 at 3.14 and 2 at 3.16 Å)", "Te2": "1 Y at 3.11 Å and 5 Ca (4 at 3.14 and 1 at 3.17 Å)"}, "lowest_mixture_of_other_formulas": [{"formula": "CaTe", "space_group": "Fm-3m", "share_of_atoms": 0.75, "formation_energy_eV_per_atom": -1.927, "structure_is_from": "the Materials Project"}, {"formula": "YTe", "space_group": "P6_3/mmc", "share_of_atoms": 0.25, "formation_energy_eV_per_atom": -1.578, "structure_is_by_analogy": true}], "energy_above_that_mixture_meV_per_atom": 21}, "notes_on_the_results": {"notes": ["Through its 6 Te, Ca1 shares edges with 10 Ca and 2 Y, and corners with 6 Y. Through its 6 Te, Ca2 shares edges with 8 Ca and 4 Y, and corners with 6 Ca (Ca–Te–Ca 179°). Through its 6 Te, Y shares edges with 10 Ca and 2 Y, and corners with 6 Ca.", "The YTe in the mixture lies 35 meV per atom below a measured form, which is in space group Fm-3m (COD 9008769).", "The relaxed crystal is itself among the listed phases, one from Alexandria.", "No lower state came from starting with parallel or opposed spins."], "on_the_method": {"known_error": "On compounds with a large volume per atom in our tests, it missed measured formation enthalpies by 0.06 eV per atom and volumes by 1.7% on average. Its competing phases and elements may have used any of our builds. Put on one zero, their energies agreed within 0.13 meV per atom in nine of ten, but about one magnetic run in fifty ended in another state."}}, "run_times": {"relaxation_and_ground_state": ["The learned potential PET-MAD, first guess at the structure, which DFT may not use (8 atoms): 9 s on 4 vCPUs (AMD EPYC).", "r²SCAN+rVV10 single point, 10 runs: from 6 s (8 atoms, 128 k-points, light settings) to 29 s (8 atoms, 384 k-points) on 4 vCPUs, summing to 2.8 min.", "r²SCAN+rVV10 single point (8 atoms, 120 k-points, spin-polarised, light settings): 8 s on 16 vCPUs (AMD EPYC).", "r²SCAN+rVV10 relaxation (8 atoms, 144 k-points, 5 steps): 27 s on 4 vCPUs (Intel Xeon 6975P-C).", "r²SCAN+rVV10 single point with band energies (8 atoms, 225 k-points, bands at 166 k-points): 26 s on 4 vCPUs (Intel Xeon 6975P-C).", "r²SCAN+rVV10 single point with density of states (8 atoms, 105 k-points, 840-point k-mesh for the density of states): 27 s on 4 vCPUs (Intel Xeon Platinum 8488C).", "r²SCAN+rVV10+SOC single point with density of states (8 atoms, 105 k-points, 840-point k-mesh for the density of states): 4 s on one H100 GPU.", "Together these used 19 vCPU-minutes and 4 s of an H100."]}}